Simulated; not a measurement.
{"formula": "TiV3Zn2C2", "space_group": "P3m1", "property": "orbital make-up of the electronic states", "method": {"name": "r²SCAN, with Löwdin's projections of the states", "program": "our DFT code", "known_error": "In our tests on 61 crystals, our DFT code and VASP agreed within 0.05 eV on a centre and 1 point on a share nine times in ten, but another choice of orbitals often changes a share by 10 to 60% of itself, and typically moves a centre by 0.1 eV, or by 0.3 for an early metal's d and 0.7 for a metal's p."}, "notes": ["Our DFT code projects the states on free atoms' orbitals, made orthogonal by Löwdin's method, and our own script averages over energy, so counts and shares are approximate.", "A shell's centre is the mean energy of the middle 80% of its filled states, over all its element's atoms, and its marks are the means around their 10% and 90% points. Its count includes its share of the bonds, so a formally empty shell has one too.", "In our tests against measurement (in arXiv:1505.05245 and arXiv:2007.11150), r²SCAN put the d states of Zn and Cd 1.6 to 3.2 eV too high.", "Energies are from the Fermi level, and states are counted down to −17 eV. A shell may have gaps between its marks, so its centre is a mean and needn't be a level. Weight in a distant band can pull a mark far out, and the centre too.", "Densities of states are of both spins, and are converged to about 5%, except beside narrow peaks and in dips. Those at the Fermi level are averaged over about 0.1 eV, so beside a steep edge they take in its tail.", "The rest of the states lies in shells that aren't named, such as most elements' outer s, or in no orbital, as between the atoms. Most metals' empty p shells aren't projected on, so their neighbours' counts and shares take in part of that weight."], "structure": {"cell": {"a": 2.935, "c": 13.126}, "sites": [["Ti", "1a", 0, 0, 0], ["V", "1a", 0, 0, 0.336], ["V", "1b", "1/3", "2/3", 0.5001], ["V", "1b", "1/3", "2/3", 0.8268], ["Zn", "1a", 0, 0, 0.6635], ["Zn", "1b", "1/3", "2/3", 0.1714], ["C", "1c", "2/3", "1/3", 0.4182], ["C", "1c", "2/3", "1/3", 0.908]], "relaxed_in": "r²SCAN", "starting_structure": "a calculated one, made by putting other elements into a structure from the Materials Project or the Crystallography Open Database and relaxing it with the learned potential PET-OMat"}, "values": {"filled_shells": {"Ti 3d": {"electrons_per_atom": 2.9, "centre_eV": -2.28, "lower_mark_eV": -6.7, "upper_mark_eV": -0.3}, "V 3d": {"electrons_per_atom": 3.9, "centre_eV": -2.3, "lower_mark_eV": -6.2, "upper_mark_eV": -0.4}, "Zn 3d": {"electrons_per_atom": 9.9, "centre_eV": -6.89, "lower_mark_eV": -7.2, "upper_mark_eV": -6.6}, "C 2p": {"electrons_per_atom": 3.3, "centre_eV": -4.27, "lower_mark_eV": -5.8, "upper_mark_eV": -2.8}}, "states_at_the_fermi_level_per_eV_per_atom": 0.65, "mean_states_per_eV_per_atom_in_ranges_from_the_fermi_level": {"−1.5 to 0 eV": 0.73, "−0.3 to 0 eV": 0.68, "0 to 0.3 eV": 0.54, "0 to 1.5 eV": 0.63}, "shares_at_the_fermi_level_percent": {"V 3d": 64, "Ti 3d": 20, "C 2p": 2, "Zn 3d": 1, "the rest": 12}, "states_at_the_fermi_level_per_eV_per_atom_of_its_element": {"Ti 3d": 1.06, "V 3d": 1.11, "Zn 3d": 0.025, "C 2p": 0.055}}, "ground_state": {"method": "r²SCAN", "program": "our DFT code", "energy_above_hull_meV_per_atom": 45, "magnetic_order": "none"}, "notes_on_the_results": {"notes": ["Within 1.5 eV of the Fermi level the density of states, per eV and atom and averaged over about 0.1 eV, is highest (0.99) at −1.05 eV. It stays above half of that from −1.73 to −0.68 eV, which reaches beyond those 1.5 eV. Within 1.5 eV of the Fermi level it is lowest (0.33) at +0.30 eV."]}, "run_times": {"this_property": ["Our DFT code, r²SCAN single point with density of states (8 atoms, 588 k-points, 3,380-point k-mesh for the density of states): 20 s on 16 vCPUs (AMD EPYC)."]}}